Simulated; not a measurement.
{"formula": "Ba3EuIr2O9", "space_group": "C2/c", "property": "Bader charges", "method": {"name": "r²SCAN, with Bader's analysis of the density", "program": "our DFT code", "known_error": "In our tests on over 100 crystals, our DFT code's and VASP's mean charges of an element differed by 0.01 e in the median, and by about 0.3 e at most, in perchlorates, where our DFT code's match a calculation with all the electrons."}, "notes": ["Sites are numbered by element in the order of the structure's list, and are given only where an element's atoms differ by 0.05 e or more.", "A Bader charge is not an oxidation state: in a salt it's usually smaller, and in an alloy it also counts how the atoms share the space.", "Our own script averages the atoms' charges, and gives any maximum of the density on a bond between two like atoms of a non-metal or metalloid to those atoms.", "Electrons between the atoms, as in an electride, count as an atom's unless the density has a maximum there.", "The values leave out spin–orbit coupling.", "The remaining notes are on the crystal's structure and ground state.", "r²SCAN can make the volume of a compound of divalent Eu 5% too small. It also binds trivalent Eu too weakly, by about 0.6 eV for each Eu atom beyond its usual error, in our test against measurement.", "r²SCAN can choose the wrong magnetic order in a metal."], "caution": "The crystal's structure or ground state is in some doubt; see the notes after the results.", "values": {"mean_charges_e": {"Ba": 1.61, "Eu": 1.97, "Ir": 1.83, "O": -1.16}, "charges_of_unlike_sites_e": {"O1": -1.1, "O2": -1.2, "O3": -1.19, "O4": -1.09, "O5": -1.21}, "mean_basin_volumes_Å3": {"Ba": 23.1, "Eu": 14.2, "Ir": 11.2, "O": 13.0}}, "structure": {"cell": {"a": 5.927, "b": 10.255, "c": 14.679, "beta": 91.03}, "sites": [["Ba", "4e", 0, 0.0012, 0.25], ["Ba", "8f", 0.0029, 0.3337, 0.5945], ["Eu", "4a", 0, 0, 0], ["Ir", "8f", 0.0078, 0.3335, 0.1656], ["O", "4e", 0, 0.4916, 0.25], ["O", "8f", 0.0187, 0.1786, 0.0895], ["O", "8f", 0.2135, 0.4115, 0.417], ["O", "8f", 0.2359, 0.2546, 0.2558], ["O", "8f", 0.2501, 0.0892, 0.9044]], "relaxed_in": "r²SCAN", "starting_structure": "a guess, made by putting other elements into another crystal's structure, and relaxing or resizing it with learned potentials"}, "ground_state": {"method": "r²SCAN", "program": "our DFT code", "energy_above_hull_meV_per_atom": 2, "magnetic_order": "ferromagnetic"}, "notes_on_the_results": {"notes": ["The remaining notes are on the crystal's structure and ground state.", "Its Eu has a moment of about 6 μB, which marks it as trivalent, or nearly so. The real trivalent ion has no moment in its ground state, since its orbital moment, which is left out here, cancels its spin. r²SCAN also puts its one empty majority-spin 4f level at or just above the Fermi level, which closes any real gap or makes it far too narrow.", "r²SCAN puts europium's filled 4f states too high, which often closes a gap, and then makes its magnetic order unreliable. In that functional the crystal's electrons nearly fill whole bands, so the real one may well be a semiconductor.", "Spin–orbit coupling takes the ground state's density of states at the Fermi level from 0.26 to 0.38 per eV per atom."]}, "run_times": {"this_property": ["Our DFT code, r²SCAN single point with Bader charges (30 atoms, 252 k-points, spin-polarised): 9.1 min on 16 vCPUs (Intel Xeon)."]}}